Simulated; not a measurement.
{"formula": "InGa3Sn2", "space_group": "Cmmm", "property": "relaxed structure and formation energy", "method": {"name": "r²SCAN", "program": "dft", "known_error": "On alloys and other crystals with few anions or none in our tests, it missed measured formation enthalpies by 0.05 eV per atom and volumes by 1.5% on average. Its competing phases and elements may have used any of our builds. Put on one zero, their energies agreed within 0.13 meV per atom in nine of ten, but about one magnetic run in fifty ended in another state."}, "notes": ["DFT took every step of the relaxation. No distortion of lower symmetry was looked for, except any that an order of spins or orbitals brings, so the crystal may be unstable against one.", "The values with spin–orbit coupling rest on a further run, with no atom moved. All the others leave it out.", "The hull is built from a list of measured and predicted phases of these elements, in the same method. Most of those were relaxed by a learned potential and then loosely by DFT, which in a few left the potential's cell as it was.", "The states at the Fermi level are averaged over about 0.1 eV.", "A label such as Ga1 counts that element's sites, in the structure's order.", "The formation energy is relative to tetragonal In, α-Ga and grey Sn.", "Our list of phases has no other structure of this formula, so none was compared.", "r²SCAN puts grey tin, the reference for Sn, about 0.1 eV per atom too far below white tin, the metal (against the real difference in Mehl et al., arXiv:2010.07168). So a metal's formation energy can be about 0.1 eV too high for each Sn atom, as our fit to measured intermetallics also finds, with a wide scatter. That changes its energy above the hull only where elemental Sn is a competing phase."], "caution": "Some of these results are doubtful; see the notes after them.", "structure": {"cell": {"a": 4.762, "b": 14.248, "c": 3.994}, "sites": [["In", "2a", 0, 0, 0], ["Ga", "2c", 0.5, 0, 0.5], ["Ga", "4j", 0, 0.1664, 0.5], ["Sn", "4i", 0, 0.333, 0]], "relaxed_in": "r²SCAN", "before_relaxation": {"source": "a calculated one from the Alexandria database", "space_group": "Cmmm", "cell": {"a": 4.788, "b": 14.697, "c": 3.988}, "sites": [["In", "2a", 0, 0, 0], ["Ga", "2c", 0.5, 0, 0.5], ["Ga", "4j", 0, 0.1669, 0.5], ["Sn", "4i", 0, 0.3337, 0]]}}, "values": {"formation_energy_eV_per_atom": 0.178, "energy_above_hull_meV_per_atom": 178, "cohesive_energy_eV_per_atom": 2.73, "band_gap_eV": 0.0, "states_at_fermi_level_per_eV_per_atom": 0.42, "unenhanced_sommerfeld_coefficient_mJ_per_K2_per_mol_of_atoms": 0.99, "density_g_per_cm3": 6.88, "volume_Å3_per_atom": 22.59, "magnetic_order": "none", "formation_energy_with_spin_orbit_eV_per_atom": 0.181, "band_gap_with_spin_orbit_eV": 0.0, "states_at_fermi_level_with_spin_orbit_per_eV_per_atom": 0.42, "dimensions_of_bonding": 3, "is_polar": false, "nearest_neighbours_Å": {"Ga–Sn": 3.1, "In–Ga": 3.1}, "neighbours": {"In": "8 Ga (4 at 3.10 and 4 at 3.11 Å) and 4 Sn at 3.37 Å [cuboctahedron]", "Ga1": "4 Sn at 3.11 Å and 4 In at 3.11 Å", "Ga2": "2 In at 3.10 Å and 6 Sn (2 at 3.10 and 4 at 3.11 Å)", "Sn": "8 Ga (2 at 3.10 and 6 at 3.11 Å), 2 Sn at 3.36 Å and 2 In at 3.37 Å [cuboctahedron]"}, "shortest_distances_of_other_pairs_Å": {"Ga–Ga": 3.36, "In–In": 3.99}, "lowest_mixture_of_other_formulas": [{"formula": "Ga", "share_of_atoms": 0.5}, {"formula": "Sn", "share_of_atoms": 0.333}, {"formula": "In", "share_of_atoms": 0.167}], "energy_above_that_mixture_meV_per_atom": 178, "lower_form_from_a_second_start": {"space_group": "Cmmm", "cell": {"a": 4.167, "b": 16.504, "c": 4.012}, "sites": [["In", "2a", 0, 0, 0], ["Ga", "2c", 0.5, 0, 0.5], ["Ga", "4j", 0, 0.1935, 0.5], ["Sn", "4i", 0, 0.3517, 0]]}}, "notes_on_the_results": {"notes": ["Started from a learned potential's guess instead, DFT relaxes the crystal into another form, with space group Cmmm and 22.99 Å³ per atom, which is 14 meV per atom lower, and which the energy above the hull doesn't count.", "Neighbours in that form: In has 4 Ga at 2.89 Å and 4 Sn at 3.21 Å. Ga1 has 4 In at 2.89 Å and 4 Sn at 3.16 Å. Ga2 has 2 Ga at 2.80 Å and 6 Sn (4 at 2.99 and 2 at 3.29 Å). Sn has 8 Ga (4 at 2.99, 2 at 3.16 and 2 at 3.29 Å) and 2 In at 3.21 Å. The shortest Sn–Sn distance is 3.95 Å.", "The other values and the later notes are of the crystal, and not of that form.", "No lower state came from starting with parallel or opposed spins."]}, "run_times": {"relaxation_and_ground_state": ["The learned potential PET-MAD, first guess at the structure, which DFT may not use (6 atoms): 16 s on 4 vCPUs (AMD EPYC).", "r²SCAN single point, 14 runs: from 8 s (6 atoms, 64 k-points, spin-polarised) to 18 s (12 atoms, 120 k-points, spin-polarised, light settings) on 4 vCPUs (AMD EPYC), summing to 3.1 min.", "r²SCAN relaxation, 4 runs (6 atoms): from 14 s (96 k-points, 5 steps) to 36 s (280 k-points, 11 steps) on 4 vCPUs (AMD EPYC), summing to 90 s.", "r²SCAN relaxation, 2 runs (6 atoms): 17 s (630 k-points, 8 steps) and 21 s (648 k-points, 11 steps) on 16 vCPUs (AMD EPYC).", "r²SCAN single point with band energies (6 atoms, 336 k-points, bands at 286 k-points): 8 s on 16 vCPUs (AMD EPYC).", "r²SCAN single point with density of states (6 atoms, 144 k-points, 1,152-point k-mesh for the density of states): 16 s on 4 vCPUs (AMD EPYC).", "r²SCAN+SOC single point with density of states (6 atoms, 144 k-points, 1,152-point k-mesh for the density of states): 20 s on 16 vCPUs (AMD EPYC).", "Together these used 38 vCPU-minutes."]}}